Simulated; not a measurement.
{"title": "Mo dissolved in Pd₂Si", "series": ["Guests in Pd₂Si, between the sites", "Guests in Pd₂Si, on the Pd site", "Guests in Pd₂Si, on the Si site", "Mo in silicides, between the sites", "Mo in silicides, on a metal's site", "Mo in silicides, on a non-metal's site"], "method": "Plane-wave PAW DFT in our DFT code, in a neutral periodic cell of the ideal crystal, of fixed size, at 0 K, with no zero-point energy or spin–orbit coupling. The learned potential PET-OMat-S 1.0 proposed starting structures, and gives none of the values. r²SCAN relaxed them with quicker settings: a 2×2×2 k-mesh, a smearing of 0.2 eV, coarser grids, larger cores for a host's late metals, and plane waves that fade out around 390 eV. r²SCAN's energies are single points at those structures, on a 6×6×5 mesh (interpolated from a coarser one) with that cutoff at 450 eV and a search for lower electronic and magnetic states, and are extrapolated from a smearing of 0.1 eV to none. PBEsol, RPBE and optB86b-vdW gave single points on the coarse mesh, with spin only where r²SCAN has moments and with those structures stretched to each one's own lattice, and take r²SCAN's correction for the mesh.", "definitions": "A solution energy is that of putting one guest atom in the crystal, and is positive where that costs energy. The guest comes from body-centred cubic Mo. A removed host atom goes to a reservoir at either of two limits. Each is where the host meets that pure element (face-centred cubic Pd; diamond-cubic Si) or, if that comes first, where the other element's vacancies cost nothing. Each method has its own limits, which are named as in r²SCAN. These are outer bounds, which ignore antisites, the host's other compounds and any that the guest would form. A relaxation volume is by how much the defect would swell the crystal at a fixed shape (which the bulk modulus also assumes), from the cell's pressure. The strain energy is roughly what that swelling would take off the solution energy, and hasn't been taken off. A route's highest saddle includes the making of any vacancy, and so is its activation energy in equilibrium, along its easiest direction. Routes and sites that aren't listed aren't compared, and may be lower.", "known_errors": "These solution energies haven't been checked against measurements. Interstitials' barriers in compounds haven't been checked against measurements. In compounds, activation energies were on average 51% off the measured ones, and 9 of 10 were too high. That misses our mark for the values. In tests, a final mesh 1.6 times as dense moved 9 solution energies by 0.03 eV on average (0.9% of their size, and 0.06 eV at most). Cells of twice the size moved 15 solution energies by 0.05 eV on average (1.4% of their size, and 0.19 eV at most). VASP in our DFT code's place moved 9 solution energies by 0.01 eV on average (0.3% of their size, and 0.03 eV at most).", "doubts": ["Some of these results are doubtful; see the notes after them."], "host": {"name": "Pd₂Si", "structure": "Fe₂P type", "space_group": "P-62m (189)", "r²SCAN lattice constants, Å": [6.468, 6.468, 3.505], "r²SCAN bulk modulus, GPa": 194, "supercell": "108 sites, at least 11.2 Å from their images", "formation energy, eV per atom": {"r²SCAN": -0.69, "PBEsol": -0.76, "RPBE": -0.66, "optB86b-vdW": -0.67}, "r²SCAN mean Bader charges, e": {"Pd": -0.38, "Si": 0.77}, "r²SCAN chemical potentials, in eV from the pure elements'": {"Pd-rich": {"Pd": 0.0, "Si": -2.08}, "Si-rich": {"Pd": -1.04, "Si": 0.0}}}, "sites": {"on the Pd site": {"solution energy, eV": {"against pure Pd": {"r²SCAN": 1.74, "PBEsol": 1.83, "RPBE": 1.67, "optB86b-vdW": 1.75}, "Pd-rich": {"r²SCAN": 1.74, "PBEsol": 1.83, "RPBE": 1.67, "optB86b-vdW": 1.75}, "Si-rich": {"r²SCAN": 0.7, "PBEsol": 0.68, "RPBE": 0.68, "optB86b-vdW": 0.74}}, "agreement": "r²SCAN, PBEsol, RPBE and optB86b-vdW put its value against pure Pd from 1.67 to 1.83 eV, a spread of 9% of r²SCAN's value.", "in r²SCAN": {"guest's nearest atoms' distances, Å": {"Si": [2.6, 2.64, 2.64, 2.65, 2.65], "Pd": [2.82, 2.82, 2.97, 2.97, 2.97, 2.97, 3.18, 3.18]}, "guest's Bader charge, e": 0.65, "guest's Bader volume, Å³": 15.0, "guest's moment, μB": 0.0, "relaxation volume, Å³": 1.4, "those distances in the perfect crystal, Å": {"Si": [2.55, 2.65, 2.65, 2.65, 2.65], "Pd": [2.82, 2.82, 2.85, 2.85, 2.85, 2.85]}, "guest's distance from the site, Å": 0.14, "largest move of a host atom, Å": 0.17, "strain energy of the fixed cell, eV": 0.0, "atoms around the guest (x y z from it, Å)": "Si -2.60 0.01 0.00; Si 0.54 -1.85 -1.81; Si 0.54 -1.85 1.81; Si 0.54 1.86 -1.81; Si 0.54 1.86 1.81; Pd 2.11 0.01 -1.88; Pd 2.11 0.00 1.88; Pd -1.86 1.49 1.78; Pd -1.86 1.49 -1.78; Pd -1.87 -1.49 1.77; Pd -1.87 -1.49 -1.77; Pd 2.38 2.11 0.00; Pd 2.38 -2.10 0.00; Pd -0.69 -3.33 0.00; Pd -0.70 3.34 0.00; Pd -0.17 0.01 -3.49; Pd -0.17 0.00 3.49", "each Wyckoff site's energy over the lowest, with the quicker settings, eV": [["3f", 0.73], ["3g", 0.0]]}}, "on the Si site": {"solution energy, eV": {"against pure Si": {"r²SCAN": 3.5, "PBEsol": 3.73, "RPBE": 3.27, "optB86b-vdW": 3.41}, "Pd-rich": {"r²SCAN": 1.42, "PBEsol": 1.44, "RPBE": 1.29, "optB86b-vdW": 1.39}, "Si-rich": {"r²SCAN": 3.5, "PBEsol": 3.73, "RPBE": 3.27, "optB86b-vdW": 3.41}}, "agreement": "r²SCAN, PBEsol, RPBE and optB86b-vdW put its value against pure Si from 3.27 to 3.73 eV, a spread of 13% of r²SCAN's value.", "in r²SCAN": {"guest's nearest atoms' distances, Å": {"Pd": [2.56, 2.56, 2.56, 2.63, 2.63, 2.63, 2.99, 3.0, 3.0], "Si": [2.61]}, "guest's Bader charge, e": 0.91, "guest's Bader volume, Å³": 14.1, "guest's moment, μB": 0.0, "relaxation volume, Å³": 7.1, "those distances in the perfect crystal, Å": {"Pd": [2.41, 2.41, 2.41, 2.65, 2.65, 2.65, 2.65, 2.65, 2.65]}, "guest's distance from the site, Å": 0.7, "largest move of a host atom, Å": 0.46, "strain energy of the fixed cell, eV": 0.02, "atoms around the guest (x y z from it, Å)": "Pd 1.59 -1.91 -0.61; Pd -2.45 -0.42 -0.60; Pd 0.86 2.34 -0.60; Si 0.00 0.00 2.61; Pd -1.65 1.77 1.02; Pd -0.70 -2.32 1.02; Pd 2.36 0.56 1.02; Pd 1.82 0.28 -2.35; Pd -1.16 1.46 -2.35; Pd -0.68 -1.73 -2.36", "each Wyckoff site's energy over the lowest, with the quicker settings, eV": [["2c", 0.0], ["1b", 1.36]]}}, "added, as an interstitial": {"solution energy, eV": {"r²SCAN": 2.26, "PBEsol": 2.46, "RPBE": 2.04, "optB86b-vdW": 2.27}, "agreement": "r²SCAN, PBEsol, RPBE and optB86b-vdW put it from 2.04 to 2.46 eV, a spread of 19% of r²SCAN's value.", "in r²SCAN": {"form": "The guest is on a site of Pd, 0.52 Å from its centre. An atom of Pd (2.5 Å from the guest) lies off the sites, 2.41 Å from an atom of Si.", "guest's nearest atoms' distances, Å": {"Si": [2.43, 2.43, 2.57], "Pd": [2.47, 2.81, 2.81, 2.87, 2.87, 2.92, 3.01, 3.14, 3.14]}, "guest's Bader charge, e": 0.61, "guest's Bader volume, Å³": 14.5, "guest's moment, μB": 0.0, "relaxation volume, Å³": 20.1, "atoms around the guest (x y z from it, Å)": "Si -1.51 0.15 1.90; Si -1.51 0.15 -1.90; Pd 1.75 -1.74 0.00; Si 1.62 1.99 0.00; Pd 0.05 2.09 -1.88; Pd 0.05 2.09 1.88; Pd -0.53 -2.18 1.80; Pd -0.53 -2.18 -1.80; Pd -2.59 -1.36 0.00; Pd -2.08 2.18 0.00; Pd 2.55 0.50 -1.76; Pd 2.55 0.50 1.77; Si 1.77 -1.72 -2.41; Si 1.77 -1.72 2.41", "strain energy of the fixed cell, eV": 0.16}}}, "compared": {"Pd-rich": {"lowest of these sites": {"r²SCAN": "Si site", "PBEsol": "Si site", "RPBE": "Si site", "optB86b-vdW": "Si site"}, "each route's highest saddle over the guest on its lowest site, eV": {"as an interstitial": {"r²SCAN": 2.82, "PBEsol": 3.03, "RPBE": 2.59, "optB86b-vdW": 2.81}, "by Pd vacancies": {"r²SCAN": 3.24, "PBEsol": 3.5, "RPBE": 3.0, "optB86b-vdW": 3.26}}, "lowest of these routes": {"r²SCAN": "as an interstitial", "PBEsol": "as an interstitial", "RPBE": "as an interstitial", "optB86b-vdW": "as an interstitial"}}, "Si-rich": {"lowest of these sites": {"r²SCAN": "Pd site", "PBEsol": "Pd site", "RPBE": "Pd site", "optB86b-vdW": "Pd site"}, "each route's highest saddle over the guest on its lowest site, eV": {"as an interstitial": {"r²SCAN": 3.53, "PBEsol": 3.79, "RPBE": 3.2, "optB86b-vdW": 3.46}, "by Pd vacancies": {"r²SCAN": 1.88, "PBEsol": 1.96, "RPBE": 1.63, "optB86b-vdW": 1.89}}, "lowest of these routes": {"r²SCAN": "by Pd vacancies", "PBEsol": "by Pd vacancies", "RPBE": "by Pd vacancies", "optB86b-vdW": "by Pd vacancies"}}}, "notes_on_the_results": {"doubts": ["With the quicker settings r²SCAN also found a structure 0.33 eV under the lowest interstitial, in which the defect has come apart or disordered the host. It isn't counted.", "The route as an interstitial has doubts, which its own record lists."]}, "run_times": ["r²SCAN relaxation of the perfect supercell, in our DFT code (108 atoms): 83 s on 16 vCPUs (AMD EPYC).", "r²SCAN single points at the full cutoff, on the fine mesh with a search for lower electronic states, and on the coarse mesh, in our DFT code, 6 runs (108 to 109 atoms): 26 to 39 s each on one H100.", "single points in PBEsol, RPBE, optB86b-vdW, in our DFT code, 4 runs (108 to 109 atoms): 11 to 38 s each on one H100.", "relaxations of a reference crystal or molecule in each functional, in our DFT code, 8 runs (1 to 9 atoms): 5 to 83 s each on 8 vCPUs (AMD EPYC, Intel Xeon).", "a search for single sites' forms with the learned potential PET-OMat-S 1.0, which only proposes structures, 2 runs (108 atoms): 79 to 165 s each on 4 vCPUs (Intel Xeon).", "r²SCAN relaxations of one site, in our DFT code, 2 runs (108 atoms): 341 to 1,131 s each on 8 vCPUs (AMD EPYC).", "a search for forms and paths with the learned potential PET-OMat-S 1.0, which only proposes structures, 2 runs (109 atoms): 1,633 to 2,392 s each on 8 vCPUs (AMD EPYC).", "a stretch of the search for the lowest path, which is many r²SCAN relaxations and elastic bands, in our DFT code (109 atoms): 1,564 s on one H100."]}